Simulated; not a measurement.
{"formula": "Y6MnSn2S14", "space_group": "P3", "property": "lattice thermal conductivity", "of": {"temperature_K": 300}, "method": {"name": "the phonons' Boltzmann equation with three-phonon, four-phonon and isotope scattering but none by spins, and wave-like tunnelling between branches, on forces from r²SCAN", "program": "The DFT code, phono3py 4.13 and FourPhonon 1.3, with our own scripts for the force constants", "known_error": "In our test of r²SCAN near 300 K on 44 crystals that are bonded in three dimensions, it lay typically 13% above single crystals' measured values and 50% above polycrystals', and one in ten was off by a factor of 2. None of those was a metal or a magnet, or held hydrogen."}, "notes": ["The crystal is taken as perfectly ordered, and any mixing of its elements on one kind of site, as in a solid solution, would usually lower the conductivity, and greatly if their masses differ widely.", "The conductivity is a mean over directions, for the perfect lattice as it is at 0 K, whether or not that survives to this temperature.", "The force constants were fitted to the forces in 48 randomly displaced supercells, with Born charges found by perturbation theory with PBEsol+U, on the crystal as relaxed in that, with a U of 3.9 eV on Mn.", "The forces are those of the antiferromagnetic state that was calculated, at 0 K. Heat that the spins carry is left out, and so is their scattering of phonons. That scattering would lower the lattice's part, above all where the spins are disordered. In our test at 300 K, MnF₂, MnO and MnTe, and NiO and Fe₂O₃ with a U, came out at 0.7 to 1.4 times their measured conductivities, but Cr₂O₃ at 3.4 times.", "The strongest bonds set the cubic forces' share, which says little of a loosely held atom.", "The carriers' medians are weighted by the heat that each mode carries, and that of the free path needn't be the product of the other two. These medians follow whichever modes still carry the heat, so more scattering can raise them.", "Branches are counted from the lowest at each wavevector.", "The phonons' mesh has 225 wavevectors, and a listed mode's share of the heat is that of all its equivalent wavevectors together. The modes nearest Γ also stand for the longer waves that the mesh misses, so their shares, and those of the lowest frequencies, depend on the mesh.", "Tunnelling between branches is in the conductivity, and is left out of the shares of the heat and of the medians.", "An element's sites are numbered in the order in which the structure lists them.", "The heat capacity and the diffusivity too are the vibrations' alone.", "Wavevectors q are in the reciprocal axes of the conventional cell.", "The values leave out spin–orbit coupling.", "The remaining notes are on the crystal's structure and ground state.", "r²SCAN can choose the wrong magnetic order, or give one to a crystal that really has none."], "caution": "The crystal's structure or ground state is in some doubt; see the notes after the results.", "structure": {"cell": {"a": 9.696, "c": 6.235}, "sites": [["Y", "3d", 0.1541, 0.3581, 0], ["Y", "3d", 0.3632, 0.2098, 0.5124], ["Mn", "1a", 0, 0, 0.328], ["Sn", "1b", "1/3", "2/3", 0.4386], ["Sn", "1c", "2/3", "1/3", 0.9504], ["S", "1b", "1/3", "2/3", 0.8204], ["S", "1c", "2/3", "1/3", 0.3305], ["S", "3d", 0.1105, 0.2503, 0.5842], ["S", "3d", 0.0819, 0.5596, 0.2591], ["S", "3d", 0.2498, 0.1375, 0.1055], ["S", "3d", 0.5199, 0.0817, 0.7702]], "relaxed_in": "r²SCAN", "starting_structure": "a guess, made by putting other elements into a known structure and scaling its cell"}, "values": {"conductivity_W_per_m_K": 1.2, "conductivity_by_axis_W_per_m_K": {"a": 1.1, "b": 1.1, "c": 1.3}, "isotopically_pure_conductivity_W_per_m_K": 1.2, "conductivity_in_100_nm_grains_W_per_m_K": 0.96, "conductivity_by_axis_within_one_100_nm_grain_W_per_m_K": {"a": 0.92, "b": 0.92, "c": 1.0}, "frequency_below_which_heat_is_carried_in_100_nm_grains_cm-1": {"50%": 40, "90%": 126}, "percent_of_heat_by_the_lowest_three_branches_in_100_nm_grains": 69, "lattice_thermal_diffusivity_mm2_per_s": 0.69, "isochoric_heat_capacity_MJ_per_m3_K": 1.72, "heat_carriers": {"median_free_path_nm": 24, "median_speed_km_per_s": 2.4, "median_lifetime_ps": 9.0, "percent_of_heat_capacity_that_carries_half_the_heat": 0.45}, "frequency_below_which_heat_is_carried_cm-1": {"50%": 38, "90%": 105}, "percent_of_heat_by_frequency_cm-1": {"0 to 40": 59, "40 to 60": 20, "60 to 80": 7, "80 to 100": 4, "100 to 120": 3, "120 to 140": 2, "140 to 160": 2, "over 160": 4}, "percent_of_heat_by_branch": {"1": 28, "2": 29, "3": 19, "4": 5, "5": 2, "6": 1, "7 to 69": 16}, "modes_that_carry_the_most_heat": [{"branch": 2, "at": "q = (1/5, 0, 0)", "equivalent_wavevectors": 6, "frequency_cm-1": 23, "speed_km_per_s": 2.8, "lifetime_ps": 20, "percent_of_heat": 7.2}, {"branch": 3, "at": "q = (1/5, 0, 0)", "equivalent_wavevectors": 6, "frequency_cm-1": 38, "speed_km_per_s": 4.0, "lifetime_ps": 9.6, "percent_of_heat": 7.0}, {"branch": 1, "at": "q = (1/5, 0, 0)", "equivalent_wavevectors": 6, "frequency_cm-1": 22, "speed_km_per_s": 2.6, "lifetime_ps": 20, "percent_of_heat": 6.2}, {"branch": 3, "at": "q = (0, 0, 1/9)", "equivalent_wavevectors": 2, "frequency_cm-1": 27, "speed_km_per_s": 4.5, "lifetime_ps": 21, "percent_of_heat": 4.8}, {"branch": 1, "at": "q = (0, 1/5, 1/9)", "equivalent_wavevectors": 6, "frequency_cm-1": 24, "speed_km_per_s": 2.4, "lifetime_ps": 18, "percent_of_heat": 3.8}, {"branch": 3, "at": "q = (0, 1/5, 1/9)", "equivalent_wavevectors": 6, "frequency_cm-1": 47, "speed_km_per_s": 3.6, "lifetime_ps": 6.9, "percent_of_heat": 3.3}, {"branch": 2, "at": "q = (0, 1/5, 1/9)", "equivalent_wavevectors": 6, "frequency_cm-1": 28, "speed_km_per_s": 2.6, "lifetime_ps": 13, "percent_of_heat": 3.3}, {"branch": 1, "at": "q = (1/5, 0, 1/9)", "equivalent_wavevectors": 6, "frequency_cm-1": 23, "speed_km_per_s": 2.2, "lifetime_ps": 18, "percent_of_heat": 3.1}], "heat_capacity_weighted_anharmonic_linewidth_percent_of_frequency": 2.3, "cubic_forces_at_classical_thermal_displacements_percent_of_harmonic": 18, "four_phonon_percent_of_heat_carrying_phonons_scattering": 8, "tunnelling_percent_of_conductivity": 21}, "ground_state": {"method": "r²SCAN", "program": "dft", "energy_above_hull_meV_per_atom": 29, "magnetic_order": "antiferromagnetic"}, "notes_on_the_results": {"notes": ["The conductivity would be 7% higher without four-phonon scattering, and unchanged in the relaxation-time approximation.", "Our own correction for the longest sound waves, which phono3py's mesh samples poorly, gives 16% of the conductivity.", "The grains' walls are taken to scatter every phonon. The conductivity in grains includes 0.25 W/(m K) of tunnelling, which was calculated again with the walls' scattering added to the modes' widths. The values by axis within one grain include tunnelling.", "Tunnelling isn't calculated again for the mean values without four-phonon scattering and with one isotope of each element, but is held at 0.25 W/(m K).", "By the fitted force constants, the lowest optical mode at Γ is 46 cm⁻¹, moving the atoms mostly perpendicular to c, with 79% of its kinetic energy on Y (45% on Y2 and 34% on Y1) and 21% on S; and the lowest mode of the waves that double the cell, at M, is 41 cm⁻¹, moving the atoms mostly perpendicular to c, with 45% of its kinetic energy on Y (26% on Y2 and 19% on Y1), 29% on Sn (15% on Sn1 and 14% on Sn2) and 26% on S. A mode can be low because its atoms are heavy, so these shares needn't show which atom is held most loosely.", "A separate calculation of its harmonic spectrum, by frozen waves, found no imaginary mode at its own wavevectors.", "The remaining notes are on the crystal's structure and ground state.", "The crystal's relaxation moved far from the starting structure.", "Without a U, the gap in r²SCAN of a compound with moments on an open d shell can be several times too narrow."]}, "run_times": {"this_property": ["Drawing of randomly displaced supercells: 5 s on 4 vCPUs (Intel Xeon).", "r²SCAN single point, 52 runs (spin-polarised): from 27 s (138 atoms, 1 k-point) to 3.2 min (230 atoms, 4 k-points) on 16 vCPUs, summing to 65 min.", "PBEsol+U single point, 2 runs (46 atoms, spin-polarised): 10 s (12 k-points) and 31 s (48 k-points) on 16 vCPUs (AMD EPYC).", "PBEsol+U relaxation (46 atoms, 12 k-points, spin-polarised, 7 steps): 27 s on 16 vCPUs (AMD EPYC).", "PBEsol+U single point with band energies, 4 runs (46 atoms, 48 k-points, spin-polarised): from 36 s (bands at 7 k-points) to 2.1 min (bands at 41 k-points) on 16 vCPUs (AMD EPYC), summing to 5.8 min.", "PBEsol+U DFPT permittivity and Born charges with their ground state (46 atoms, 18 k-points, further k-points of its own for the field's response, spin-polarised): 2.6 min on 16 vCPUs (AMD EPYC).", "phono3py and FourPhonon, phonon Boltzmann transport with three-phonon scattering and randomly sampled four-phonon processes, after a fit of force constants to given forces (23 atoms, 225 three-phonon q-points): 6.6 min on 16 vCPUs (AMD EPYC).", "Together these used 22 vCPU-hours."]}}